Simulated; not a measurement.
{"formula": "CoNiGa2", "space_group": "P4/mmm", "property": "magnetic ground state among collinear orders", "method": {"name": "r²SCAN", "program": "dft", "known_error": "On metals of V to Ni other than oxides and halides in our tests, it told rightly whether a magnet has a net moment or is an antiferromagnet in 82 of 96, made strong magnets' net moments 14% too large on average, and gave moments to 13 of 22 that have no magnetic order. Its competing phases and elements may have used any of our builds. Put on one zero, their energies agreed within 0.13 meV per atom in nine of ten, but about one magnetic run in fifty ended in another state."}, "notes": ["The moments are spins alone, and a site's is that within a sphere whose radius is about 0.4 of its atom's shortest bond.", "The polarisation is averaged over about 0.1 eV.", "Moments that are too large can reverse the polarisation's sign, as they do in iron.", "r²SCAN puts the magnetic metals Cr, Fe and Co too low in energy beside many of their compounds, so one that has been made can seem unstable, most of all where that element is among its competing phases.", "In our tests r²SCAN made most magnetic metals' net moments too large, a few by over half. A weak moment can be several times too large, and even a large one may not be real."], "caution": "Some of these results are doubtful; see the notes after them.", "structure": {"cell": {"a": 2.894, "c": 5.647}, "sites": [["Co", "1a", 0, 0, 0], ["Ni", "1b", 0, 0, 0.5], ["Ga", "2h", 0.5, 0.5, 0.2457]], "relaxed_in": "r²SCAN", "starting_structure": "a calculated one from the Materials Project"}, "values": {"magnetic_order": "ferromagnetic", "kind_of_order_is_decided_in_this_method": true, "net_moment_μB_per_formula_unit": 0.87, "magnetisation_T": 0.21, "site_moments_μB": {"Co": 0.9, "Ni": 0.11}, "spin_polarisation_at_fermi_level_percent": 7, "list_of_orders": [{"order": "parallel spins", "energy_meV_per_magnetic_atom": 0}, {"order": "spins opposed in 1/4 of the Co–Co pairs at 2.90 Å, half at 4.10 Å and none at 5.64 Å", "energy_meV_per_magnetic_atom": 26}, {"order": "spins opposed in half of the Co–Co pairs at 2.90 Å, all at 4.10 Å and none at 5.64 Å", "energy_meV_per_magnetic_atom": 33}, {"order": "spins opposed in none of the Co–Co pairs at 2.90 Å, none at 4.10 Å and all at 5.64 Å", "energy_meV_per_magnetic_atom": 48}, {"order": "spins opposed in all of the Co–Co pairs at 2.90 Å, none at 4.10 Å and none at 5.64 Å", "energy_meV_per_magnetic_atom": 102}]}, "ground_state": {"method": "r²SCAN", "program": "dft", "energy_above_hull_meV_per_atom": 35}, "notes_on_the_results": {"notes": ["By their coarse meshes of k-points, the list's energies can be several meV off.", "This is the lowest state found from nine collinear starts. The list's distances and energies, per Co, are from rougher runs with fewer k-points, on the structure relaxed from parallel spins. With the two compared states relaxed and with the full k-points, the best other state (spins opposed in half of the pairs at 2.90 Å, all at 4.10 Å and none at 5.64 Å) lies 24 meV per Co higher. The list leaves out further states, from +58 up.", "The best other state, which lay at +33 meV per Co in the rougher runs, has relaxed into a structure that differs from the ground state's by a strain of up to 1.7%. A start with parallel spins that is relaxed from there reaches no clearly lower form."]}}